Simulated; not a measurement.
{"formula": "KZnRuCl6", "space_group": "P312", "property": "band gap", "method": {"name": "HSE06, without phonons or spin–orbit coupling", "program": "dft", "known_error": "In our one test on a magnet of a 4d or 5d metal HSE06's gap was about 2 eV wider than the measured one, and in 44 magnetic insulators of 3d metals it missed by 0.7 eV on average."}, "notes": ["An atomic sphere holds only a third to three quarters of a 4d or 5d ion's spin.", "The remaining notes are on the crystal's structure and ground state.", "r²SCAN+rVV10 can choose the wrong magnetic order, or give one to a crystal that really has none."], "caution": "The crystal's structure or ground state is in some doubt; see the notes after the results.", "values": {"band_gap_eV": 2.04, "gap_type": null, "least_direct_gap_eV": null, "sizes_of_the_largest_moments_within_atomic_spheres_μB": {"Ru": 0.75}}, "structure": {"cell": {"a": 6.239, "c": 6.826}, "sites": [["K", "1a", 0, 0, 0], ["Zn", "1d", "1/3", "2/3", 0.5], ["Ru", "1f", "2/3", "1/3", 0.5], ["Cl", "6l", 0.3727, 0.0103, 0.2999]], "relaxed_in": "r²SCAN+rVV10", "starting_structure": "a calculated one from the Alexandria database"}, "ground_state": {"method": "r²SCAN+rVV10", "program": "dft", "energy_above_hull_meV_per_atom": 31, "band_gap_eV": 0.56, "magnetic_order": "ferromagnetic", "kind_of_order_is_decided_in_this_method": false}, "notes_on_the_results": {"notes": ["Whether the gap is direct is left open, since the calculated cell, of 18 atoms, is nearly 2 copies of a smaller one, whose bands it folds together.", "The remaining notes are on the crystal's structure and ground state.", "A distortion to a lower symmetry shifts atoms by up to 0.09 Å, which is averaged out in the structure that is given.", "The ground state leaves out spin–orbit coupling, which is strong on Ru, and can change or remove the moments, and with them the order and any gap."]}, "run_times": {"this_property": ["HSE06 single point with band energies (18 atoms, 24 k-points, bands at 3 k-points, spin-polarised): 1.9 min on 16 vCPUs (Intel Xeon)."]}}